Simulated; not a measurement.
{"formula": "ScCuSi", "space_group": "P-62m", "property": "optical response and colour of a metal", "method": {"name": "r²SCAN", "program": "dft", "known_error": "In our tests on 21 metals, its reflectance near 633 nm missed the measured one by 4 percentage points in the median, but by 19 to 28 in copper, TiN and AuAl₂, and in an earlier test by 38 in VN."}, "notes": ["The spectrum is that of independent particles, without local fields or spin–orbit coupling. The free electrons' damping isn't calculated, but taken as 0.1 eV. The transitions between bands are smeared by 0.1 eV, and their lifetimes, which would smooth peaks and dips, are left out.", "A reflectance is a flat surface's at normal incidence, and the colour is that of its mirror reflection in daylight. They and ε are means over polarisations. The film is free-standing and has that mean ε, and the sunlight is AM1.5G. The sphere is far smaller than the wavelength, and a value for a range is a mean over photon energy.", "r²SCAN puts the filled d bands of Cu too high, so any transitions from them begin too low, in a true metal by some tenths of an eV.", "The lowest plasmon is taken as the first energy at which ε₁ rises through zero with an ε₂ under 2, or under 5 if that zero is sharp. The strongest peak of energy loss can lie far higher. Over 8 eV ε₁ often grazes zero, so the plasmon can be many eV wide, and another zero could have counted. Its energy hasn't been tested against measurement."], "values": {"unscreened_plasma_energy_of_free_electrons_eV": 2.18, "least_unscreened_plasma_energy_over_polarisations_eV": 1.79, "polarisation_of_plasmon_and_onset": "along c", "lowest_plasmon_eV": 16.79, "interband_onset_eV": null, "reflectance_percent": {"450 nm": 46, "550 nm": 49, "633 nm": 49, "650 nm": 50}, "permittivity_at_633_nm": {"ε1": 6.0, "ε2": 19}, "interband_ε2": {"0.5 eV": 16, "0.75 eV": 23, "1 eV": 30, "1.25 eV": 26, "1.5 eV": 24, "2 eV": 19, "3 eV": 16, "5 eV": 8.8}, "colour_CIELAB": {"L*": 75, "a*": 0, "b*": 2, "C*": 2}, "sunlight_absorbed_by_an_opaque_piece_percent": 49, "daylight_through_a_10_nm_film_percent": 24, "width_of_hyperbolic_range_eV": 0.0, "absorption_of_a_small_sphere_in_water_um2_per_um3": {"400 to 700 nm": 13, "700 to 1350 nm": 4.4}, "mean_interband_ε2_from_800_to_2500_nm": 25}, "structure": {"cell": {"a": 6.381, "c": 3.935}, "sites": [["Sc", "3f", 0.431, 0, 0], ["Cu", "3g", 0.758, 0, 0.5], ["Si", "1a", 0, 0, 0], ["Si", "2d", "1/3", "2/3", 0.5]], "relaxed_in": "r²SCAN", "starting_structure": "a calculated one from the Materials Project"}, "ground_state": {"method": "r²SCAN", "program": "dft", "energy_above_hull_meV_per_atom": 0, "magnetic_order": "none"}, "notes_on_the_results": {"notes": ["The free electrons' plasma energy is 2.18 eV (1.8 across c and 2.8 along c). The plasmon is given for light polarised along c, where the crystal conducts best. That polarisation's ε₁ first rises through zero at 0.53 eV, but with an ε₂ of 13 that is too damped to count as a plasmon. The lowest zero that is sharp, or has little loss, is the plasmon at 16.79 eV.", "Up to 8 eV, the mean ε₂ of the transitions between bands has a local peak of 30 at 1.0 eV. For light polarised along c, the ε₂ of the transitions between bands is already over 1 at 0.3 eV, the lowest energy that is looked at, so no onset is given. A clear window, in which it stays under 1 just above the plasmon, is looked for only where the plasmon lies under 5 eV.", "The absorption of a small sphere of it in water has no strong, clear peak between 0.5 and 5 eV, but rises to 53 μm² per μm³ by 5 eV. The sphere's plasmon needs ε₁ near −3.5 and a small ε₂.", "From 3.96 eV to 4.48 eV, ε₁ is negative for one polarisation and positive for another, and that is the widest of several such stretches. But to count as hyperbolic it has to be larger in size than ε₂ in both, and no such range is 0.05 eV wide. Within that stretch it comes nearest at 4.29 eV, where ε is −0.64 + 10i across c and 0.99 + 15i along c."]}, "run_times": {"this_property": ["r²SCAN single point with independent-particle optics (9 atoms, 539 k-points, 58 empty bands): 11 min on 4 vCPUs (AMD EPYC)."]}}